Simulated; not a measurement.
{"formula": "NaAl(SeO4)2", "space_group": "C2/m", "property": "orbital make-up of the electronic states", "method": {"name": "r²SCAN, with Löwdin's projections of the states", "program": "our DFT code", "known_error": "In our tests on 61 crystals, our DFT code and VASP agreed within 0.05 eV on a centre and 1 point on a share nine times in ten, but another choice of orbitals often changes a share by 10 to 60% of itself, and typically moves a centre by 0.1 eV, or by 0.3 for an early metal's d and 0.7 for a metal's p."}, "notes": ["Our DFT code projects the states on free atoms' orbitals, made orthogonal by Löwdin's method, and our own script averages over energy, so counts and shares are approximate.", "A shell's centre is the mean energy of the middle 80% of its filled states, over all its element's atoms, and its marks are the means around their 10% and 90% points. Its count includes its share of the bonds, so a formally empty shell has one too.", "Energies are from the valence-band top, and states are counted down to −12 eV. A shell may have gaps between its marks, so its centre is a mean and needn't be a level. Weight in a distant band can pull a mark far out, and the centre too.", "The shares of the highest filled and the lowest empty state are means over any states that are degenerate with them. Those within 0.3 eV can differ, since a flatter band nearby can outweigh that state.", "These states are calculated without spin–orbit coupling, which would split Se 4p.", "The remaining notes are on the crystal's structure and ground state.", "The gap in r²SCAN is typically 20 to 30% too narrow, by our tests."], "caution": "Some of these results are doubtful; see the notes after them.", "values": {"filled_shells": {"Al 3p": {"electrons_per_atom": 0.7, "centre_eV": -5.78, "lower_mark_eV": -10.1, "upper_mark_eV": -2.4}, "Se 4p": {"electrons_per_atom": 1.4, "centre_eV": -5.77, "lower_mark_eV": -7.1, "upper_mark_eV": -3.2}, "O 2p": {"electrons_per_atom": 4.9, "centre_eV": -2.58, "lower_mark_eV": -6.7, "upper_mark_eV": -0.7}}, "shares_within_0.3_eV_of_the_valence_band_top_percent": {"O 2p": 98, "the rest": 1}, "shares_within_0.3_eV_of_the_conduction_band_bottom_percent": {"O 2p": 32, "Al 3p": 1, "Se 4p": 1, "the rest": 66}, "shares_of_the_highest_filled_state_percent": {"O 2p": 99, "the rest": 1}, "shares_of_the_lowest_empty_state_percent": {"O 2p": 29, "Se 4p": 1, "the rest": 70}}, "structure": {"cell": {"a": 8.071, "b": 5.309, "c": 7.074, "beta": 92.5}, "sites": [["Na", "2a", 0, 0, 0], ["Al", "2c", 0, 0, 0.5], ["Se", "4i", 0.3639, 0, 0.7181], ["O", "4i", 0.2288, 0, 0.5375], ["O", "4i", 0.2912, 0, 0.9256], ["O", "8j", 0.0164, 0.2477, 0.3039]], "relaxed_in": "r²SCAN", "starting_structure": "a calculated one, made by putting other elements into a structure from the Materials Project or the Crystallography Open Database and relaxing it with the learned potential PET-OMat"}, "ground_state": {"method": "r²SCAN", "program": "our DFT code", "energy_above_hull_meV_per_atom": 0, "magnetic_order": "none"}, "notes_on_the_results": {"notes": ["What a shell has below the lowest energy that is counted, as in the 2s bands of N, O and F, is left out, so its count can be short. That limit may run through a band here, so the marks and centres of Al 3p may depend on it.", "The rest of the states lies in shells that aren't named, such as most elements' outer s, or in no orbital, as between the atoms. At the conduction-band bottom it is so large that the named shells are a poor description. Most metals' empty p shells aren't projected on, so their neighbours' counts and shares take in part of that weight."]}, "run_times": {"this_property": ["Our DFT code, r²SCAN single point with density of states (12 atoms, 144 k-points, 1,352-point k-mesh for the density of states): 10 s on 16 vCPUs (AMD EPYC)."]}}